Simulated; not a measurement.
{"material": "Al(111) on ReB₂(11−20) (rhenium diboride structure)", "family": "metal films on borides", "design": {"metal": "Al(111)", "substrate": "ReB2(11-20)"}, "interface": "Al(111) on ReB₂(11−20) (rhenium diboride structure)", "metal_structure": "fcc", "model": "A clean film on a clean face, at 0 K. It is strained to a common cell with at least six of its atoms to a layer, and never to a smaller one or a multiple of that, even where the two lattices match, so it usually meets the face at many different sites. The work of adhesion is the work to part them, or twice the metal's surface energy if that is less. The contact angle follows from it by the Young–Dupré equation.", "method": "r²SCAN+rVV10 with PAW at 450 eV, in the DFT code. The learned potential PET-MAD searched for the face's reconstruction and the film's placing, and DFT relaxed the lowest that it found, with the ceramic's lower half held and the film's outer layers rigid. There is no dipole correction. Each material's crystal and surface energy, and an insulator's band edges, were calculated once beforehand, and aren't among this design's timed runs.", "check_against_measurements": {"summary": "The work of adhesion was compared with published wetting, mostly read at second hand (Samsonov 1973, Passerone 2006 and 2007, and others). Nearly all is of liquid drops, whose works were divided by 0.78, the median ratio of the liquids' measured tensions to the calculated surface energies. On 18 pairs, changes were 1.21 J/m² off, against 1.36 for predicting none. All 18 were calculated to wet fully, though 13 were measured at over 90°, perhaps on oxidised faces. Each value is then twice the metal's surface energy, whatever the substrate. With one disputed pair, Cu on TiB₂, the method is no better than predicting no change. The height is unchecked. Those pairs are all on TiB₂, ZrB₂ and HfB₂, so the other borides are unchecked, as are films of Sb, Bi and compounds.", "properties": {"work of adhesion": {"bar": "missed, with an error in a change of 1.21 J/m² where at most 0.45 was allowed, and 55% of signs right where 80% were needed", "least_change_taken_as_resolved": "1.3 J/m²"}}}, "caution": "Some of these results are doubtful; see the notes after them.", "work_of_adhesion_J_per_m2": 2.06, "work_to_part_J_per_m2": 3.62, "work_to_part_before_sides_relax_J_per_m2": 4.45, "work_to_part_by_PET_MAD_J_per_m2": 3.17, "given_back_as_sides_relax_J_per_m2": {"film": 0.65, "ceramic": 0.18}, "contact_angle_degrees": 0, "metal_surface_energy_J_per_m2": 1.03, "ceramic_surface_energy_mean_of_both_faces_J_per_m2": 4.25, "first_layer_above_highest_ceramic_atom_angstrom": 1.83, "first_layer_to_nearest_ceramic_atom": {"Al–Re": {"least_angstrom": 2.55, "mean_angstrom": 2.64, "film_atoms": 11, "film_atoms_near_the_least": 11, "near_means_within_angstrom": 0.35}, "Al–B": {"least_angstrom": 2.2, "mean_angstrom": 2.44, "film_atoms": 11, "film_atoms_near_the_least": 9, "near_means_within_angstrom": 0.35}}, "in_the_top_angstrom_of_a_cell_of_the_bare_face": "4 B and 2 Re", "area_angstrom2": 74.8, "film_principal_strains": [0.0208, -0.0328], "angle_as_laid_between_film_shortest_in_plane_bond_and_face_shortest_repeat_degrees": 13.9, "k_mesh": [4, 3, 1], "crystals": ["ReB₂ is indexed in P63/mmc, with a = 2.897 Å, c = 7.457 Å, as DFT relaxed it. It started from the Crystallography Open Database's entry 2310090, which PET-MAD relaxed first."], "structure_relaxed_by_PET_MAD": {"cell_angstrom": [[0.0, 7.457, 0.0], [-10.036, 0.0, 0.0], [0.0, 0.0, 27.269]], "elements": ["Re", "Re", "B", "B", "B", "B", "Re", "Re", "B", "B", "B", "B", "Re", "Re", "B", "B", "B", "B", "Re", "Re", "B", "B", "B", "B", "Re", "Re", "Re", "Re", "B", "B", "B", "B", "B", "B", "B", "B", "Re", "Re", "Re", "Re", "B", "B", "B", "B", "B", "B", "B", "B", "Re", "Re", "Re", "Re", "B", "B", "B", "B", "B", "B", "B", "B", "Re", "Re", "B", "B", "B", "B", "Re", "Re", "B", "B", "B", "B", "Al", "Al", "Al", "Al", "Al", "Al", "Al", "Al", "Al", "Al", "Al", "Al", "Al", "Al", "Al", "Al", "Al", "Al", "Al", "Al", "Al", "Al", "Al", "Al", "Al", "Al", "Al", "Al", "Al", "Al", "Al", "Al", "Al", "Al", "Al", "Al", "Al", "Al", "Al", "Al", "Al", "Al", "Al", "Al"], "positions_angstrom": [[-4.295, 1.864, 5.593], [-9.313, 1.864, 5.593], [-4.233, 4.031, 5.5], [-9.252, 4.031, 5.5], [-4.234, 7.153, 5.502], [-9.252, 7.153, 5.502], [-0.725, 5.593, 5.593], [-5.743, 5.593, 5.593], [-0.785, 3.425, 5.503], [-5.803, 3.425, 5.503], [-0.786, 0.302, 5.501], [-5.804, 0.302, 5.501], [-1.678, 1.864, 6.836], [-6.696, 1.864, 6.836], [-1.697, 4.088, 6.856], [-6.715, 4.088, 6.856], [-1.697, 7.097, 6.856], [-6.715, 7.097, 6.856], [-3.342, 5.592, 6.836], [-8.36, 5.592, 6.836], [-3.322, 3.369, 6.855], [-8.341, 3.369, 6.855], [-3.322, 0.36, 6.855], [-8.341, 0.36, 6.855], [-0.836, 5.593, 8.323], [-5.854, 5.593, 8.323], [-4.182, 1.864, 8.323], [-9.2, 1.864, 8.323], [-0.836, 3.37, 8.323], [-5.854, 3.37, 8.323], [-4.182, 4.087, 8.323], [-9.2, 4.087, 8.323], [-4.182, 7.098, 8.323], [-9.2, 7.098, 8.323], [-0.836, 0.358, 8.323], [-5.854, 0.358, 8.323], [-3.34, 5.591, 9.74], [-8.363, 5.592, 9.768], [-1.673, 1.862, 9.748], [-6.697, 1.864, 9.745], [-3.34, 3.375, 9.759], [-8.365, 3.375, 9.777], [-1.671, 4.082, 9.762], [-6.7, 4.086, 9.764], [-1.672, 7.1, 9.76], [-6.699, 7.1, 9.765], [-3.342, 0.351, 9.763], [-8.366, 0.354, 9.778], [-0.828, 5.588, 11.241], [-5.853, 5.592, 11.217], [-4.196, 1.86, 11.212], [-9.207, 1.86, 11.264], [-0.832, 3.376, 11.212], [-5.867, 3.379, 11.199], [-4.182, 4.096, 11.194], [-9.185, 4.087, 11.248], [-4.184, 7.086, 11.205], [-9.187, 7.098, 11.247], [-0.837, 0.344, 11.209], [-5.867, 0.35, 11.206], [-1.721, 1.85, 12.593], [-6.679, 1.862, 12.624], [-1.739, 4.057, 12.587], [-6.713, 4.065, 12.662], [-1.752, 7.107, 12.572], [-6.703, 7.125, 12.666], [-3.349, 5.578, 12.656], [-8.332, 5.595, 12.706], [-3.288, 3.361, 12.582], [-8.313, 3.382, 12.678], [-3.31, 0.354, 12.613], [-8.314, 0.352, 12.695], [-2.145, 3.299, 14.726], [-2.076, 7.895, 14.73], [-0.865, 5.553, 13.983], [-4.95, 3.294, 13.969], [-4.962, 0.48, 14.114], [-3.645, 5.644, 15.188], [-8.609, 4.202, 14.904], [-7.165, 1.82, 15.127], [-6.129, 5.617, 14.195], [-9.553, 1.911, 13.928], [-8.895, 7.004, 14.877], [-2.619, 4.507, 17.254], [-1.723, 1.877, 17.126], [-0.839, 6.611, 16.928], [-5.402, 5.295, 17.138], [-4.496, 2.576, 16.553], [-3.571, 7.418, 17.108], [-8.092, 5.942, 17.177], [-7.199, 3.317, 17.213], [-6.242, 7.963, 17.186], [-9.997, 3.924, 17.143], [-9.043, 1.229, 17.121], [-2.378, 6.198, 19.466], [-1.466, 3.486, 19.466], [-0.554, 0.775, 19.466], [-5.116, 6.876, 19.466], [-4.203, 4.164, 19.466], [-3.291, 1.453, 19.466], [-7.853, 7.554, 19.466], [-6.94, 4.842, 19.466], [-6.028, 2.131, 19.466], [-9.678, 5.52, 19.466], [-8.765, 2.809, 19.466], [-2.987, 3.035, 21.769], [-2.074, 7.78, 21.769], [-1.162, 5.068, 21.769], [-5.724, 3.712, 21.769], [-4.812, 1.001, 21.769], [-3.899, 5.746, 21.769], [-8.461, 4.39, 21.769], [-7.549, 1.679, 21.769], [-6.636, 6.424, 21.769], [-10.286, 2.357, 21.769], [-9.373, 7.102, 21.769]]}, "structure_relaxed_by_DFT": {"cell_angstrom": [[0.0, 7.457, 0.0], [-10.036, 0.0, 0.0], [0.0, 0.0, 27.269]], "elements": ["Re", "Re", "B", "B", "B", "B", "Re", "Re", "B", "B", "B", "B", "Re", "Re", "B", "B", "B", "B", "Re", "Re", "B", "B", "B", "B", "Re", "Re", "Re", "Re", "B", "B", "B", "B", "B", "B", "B", "B", "Re", "Re", "Re", "Re", "B", "B", "B", "B", "B", "B", "B", "B", "Re", "Re", "Re", "Re", "B", "B", "B", "B", "B", "B", "B", "B", "Re", "Re", "B", "B", "B", "B", "Re", "Re", "B", "B", "B", "B", "Al", "Al", "Al", "Al", "Al", "Al", "Al", "Al", "Al", "Al", "Al", "Al", "Al", "Al", "Al", "Al", "Al", "Al", "Al", "Al", "Al", "Al", "Al", "Al", "Al", "Al", "Al", "Al", "Al", "Al", "Al", "Al", "Al", "Al", "Al", "Al", "Al", "Al", "Al", "Al", "Al", "Al", "Al", "Al"], "positions_angstrom": [[-4.295, 1.864, 5.593], [-9.313, 1.864, 5.593], [-4.233, 4.031, 5.5], [-9.252, 4.031, 5.5], [-4.234, 7.153, 5.502], [-9.252, 7.153, 5.502], [-0.725, 5.593, 5.593], [-5.743, 5.593, 5.593], [-0.785, 3.425, 5.503], [-5.803, 3.425, 5.503], [-0.786, 0.302, 5.501], [-5.804, 0.302, 5.501], [-1.678, 1.864, 6.836], [-6.696, 1.864, 6.836], [-1.697, 4.088, 6.856], [-6.715, 4.088, 6.856], [-1.697, 7.097, 6.856], [-6.715, 7.097, 6.856], [-3.342, 5.592, 6.836], [-8.36, 5.592, 6.836], [-3.322, 3.369, 6.855], [-8.341, 3.369, 6.855], [-3.322, 0.36, 6.855], [-8.341, 0.36, 6.855], [-0.836, 5.593, 8.323], [-5.854, 5.593, 8.323], [-4.182, 1.864, 8.323], [-9.2, 1.864, 8.323], [-0.836, 3.37, 8.323], [-5.854, 3.37, 8.323], [-4.182, 4.087, 8.323], [-9.2, 4.087, 8.323], [-4.182, 7.098, 8.323], [-9.2, 7.098, 8.323], [-0.836, 0.358, 8.323], [-5.854, 0.358, 8.323], [-3.336, 5.594, 9.75], [-8.365, 5.595, 9.783], [-1.671, 1.864, 9.758], [-6.704, 1.866, 9.756], [-3.337, 3.368, 9.756], [-8.369, 3.372, 9.78], [-1.669, 4.088, 9.77], [-6.703, 4.091, 9.762], [-1.67, 7.098, 9.767], [-6.702, 7.098, 9.763], [-3.34, 0.362, 9.763], [-8.369, 0.359, 9.78], [-0.825, 5.594, 11.241], [-5.846, 5.595, 11.209], [-4.206, 1.867, 11.204], [-9.208, 1.867, 11.253], [-0.824, 3.367, 11.213], [-5.858, 3.374, 11.189], [-4.198, 4.099, 11.179], [-9.192, 4.098, 11.245], [-4.198, 7.089, 11.196], [-9.195, 7.097, 11.245], [-0.827, 0.36, 11.212], [-5.856, 0.36, 11.195], [-1.748, 1.855, 12.578], [-6.677, 1.864, 12.596], [-1.707, 4.053, 12.628], [-6.676, 4.063, 12.675], [-1.73, 7.123, 12.609], [-6.677, 7.136, 12.665], [-3.363, 5.582, 12.598], [-8.319, 5.604, 12.668], [-3.313, 3.392, 12.583], [-8.327, 3.399, 12.686], [-3.352, 0.339, 12.623], [-8.332, 0.347, 12.699], [-2.073, 3.302, 14.75], [-2.079, 7.924, 14.739], [-0.858, 5.571, 13.973], [-4.964, 3.311, 14.033], [-4.971, 0.48, 14.176], [-3.648, 5.636, 15.136], [-8.615, 4.189, 14.884], [-7.184, 1.813, 15.115], [-6.188, 5.623, 14.257], [-9.56, 1.917, 13.904], [-8.835, 7.021, 14.865], [-2.615, 4.527, 17.236], [-1.718, 1.851, 17.158], [-0.812, 6.585, 16.892], [-5.39, 5.248, 17.129], [-4.498, 2.539, 16.66], [-3.566, 7.379, 17.108], [-8.105, 5.907, 17.175], [-7.21, 3.293, 17.202], [-6.254, 7.883, 17.128], [-10.012, 3.901, 17.124], [-9.043, 1.217, 17.126], [-2.352, 6.177, 19.444], [-1.439, 3.465, 19.444], [-0.527, 0.754, 19.444], [-5.089, 6.855, 19.444], [-4.176, 4.143, 19.444], [-3.264, 1.432, 19.444], [-7.826, 7.533, 19.444], [-6.913, 4.821, 19.444], [-6.001, 2.11, 19.444], [-9.651, 5.499, 19.444], [-8.738, 2.788, 19.444], [-2.96, 3.014, 21.747], [-2.047, 7.759, 21.747], [-1.135, 5.047, 21.747], [-5.697, 3.691, 21.747], [-4.784, 0.98, 21.747], [-3.872, 5.725, 21.747], [-8.434, 4.369, 21.747], [-7.522, 1.658, 21.747], [-6.609, 6.403, 21.747], [-10.259, 2.336, 21.747], [-9.346, 7.081, 21.747]]}, "work_of_adhesion_is_capped": "The calculated work to part is larger than the metal's own work of cohesion, so the work of adhesion is the latter. The work to part is the interface's, and a margin of under about 0.1 J/m² doesn't settle which would break first.", "notes_on_the_results": {"warnings": ["The first layer's atoms have moved sideways against one another by 0.5 Å in rms, so that layer has turned or rearranged under the rest of the film, and the results are for that structure. In PET-MAD this placing takes 3.17 J/m² to part, against a median of 3.09 for all 16."]}, "run_times": ["search of a film's placings with PET-MAD (116 atoms): 220 s on 16 vCPUs (AMD EPYC).", "r²SCAN+rVV10 relaxation of a slab, 5 runs (44 to 116 atoms): 21 to 326 s each on 16 vCPUs (AMD EPYC, Intel Xeon)."]}